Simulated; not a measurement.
{"formula": "Sr12Fe8O27", "space_group": "P-1", "property": "magnetic moments under pressure", "method": {"name": "r²SCAN+U (U = 2.5 eV on Fe), from cells of slightly less and more volume with the shape and atoms relaxed, at 0 K", "program": "dft", "known_error": "In our tests of r²SCAN on three strongly magnetic metals, the net moment's fall with pressure was within 12% of the measured one in two of them, but three times too small in YFe₂, and in 29 crystals whose d ln m/d ln V was 1 or more, another meta-GGA found no magnetic order in half, and typically differed by a factor of two in the rest."}, "notes": ["The remaining notes are on the crystal's structure and ground state.", "r²SCAN+U can choose the wrong magnetic order, or give one to a crystal that really has none."], "caution": "The crystal's structure or ground state is in some doubt; see the notes after the results.", "structure": {"cell": {"a": 7.74, "b": 8.645, "c": 10.436, "alpha": 94.73, "beta": 100.7, "gamma": 116.58}, "sites": [["Sr", "2i", 0.0137, 0.3432, 0.366], ["Sr", "2i", 0.113, 0.7423, 0.9999], ["Sr", "2i", 0.2373, 0.1594, 0.634], ["Sr", "2i", 0.2602, 0.84, 0.3627], ["Sr", "2i", 0.3705, 0.2573, 1], ["Sr", "2i", 0.4886, 0.6586, 0.6342], ["Fe", "2i", 0.0714, 0.0481, 0.192], ["Fe", "2i", 0.179, 0.4539, 0.8062], ["Fe", "2i", 0.3239, 0.5501, 0.1937], ["Fe", "2i", 0.4218, 0.948, 0.7932], ["O", "1a", 0, 0, 0], ["O", "2i", 0.0527, 0.1997, 0.8081], ["O", "2i", 0.0717, 0.5474, 0.1914], ["O", "2i", 0.1122, 0.413, 0.6143], ["O", "2i", 0.1418, 0.0965, 0.3834], ["O", "2i", 0.194, 0.9548, 0.8204], ["O", "2i", 0.1958, 0.2955, 0.192], ["O", "2i", 0.2474, 0.4958, 0.0004], ["O", "2i", 0.3133, 0.7154, 0.8219], ["O", "2i", 0.3294, 0.0454, 0.1815], ["O", "2i", 0.3477, 0.8998, 0.6037], ["O", "2i", 0.4006, 0.6042, 0.3856], ["O", "2i", 0.429, 0.4527, 0.8097], ["O", "2i", 0.4475, 0.8047, 0.1788]], "relaxed_in": "r²SCAN+U (U = 2.5 eV on Fe)", "starting_structure": "a calculated one from the Materials Project"}, "values": {"log_moment_slope_with_log_volume": 0.11, "hydrostatic_bulk_modulus_GPa": 133}, "ground_state": {"method": "r²SCAN+U", "program": "dft", "energy_above_hull_meV_per_atom": 0, "magnetic_order": "ferromagnetic", "kind_of_order_is_decided_in_this_method": false}, "notes_on_the_results": {"notes": ["With 2% less and more volume (steps of 0.02 in ln V), and the shape and atoms relaxed, in the same magnetic order, the pressure changes by +2.79 and −2.51 GPa, which is a bulk modulus of 133 GPa. Each 1% of volume changes a by 0.34%, b by 0.33% and c by 0.33%, and the angles too.", "The integral of the spin density's size, which is 0.75 μB per atom, changes by −0.21% when squeezed and by +0.21% when stretched, so d ln m/d ln V is 0.11. The net moment doesn't change.", "The remaining notes are on the crystal's structure and ground state.", "The magnetic order is undecided, since the lowest states are too close to rank with confidence.", "The crystal comes out as a metal with its U, which suits insulators: a U favours moments, and an order of charges or orbitals that would open a gap can be missed."]}, "run_times": {"this_property": ["r²SCAN+U relaxation in a fixed cell, 9 runs (47 atoms, 196 k-points, spin-polarised): from 4.6 min (4 steps) to 46 min (8 steps) on 16 vCPUs, summing to 2.7 h."]}}